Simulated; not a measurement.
{"formula": "Zr2GeN", "space_group": "P6_3/mmc", "property": "Bader charges", "method": {"name": "r²SCAN, with Bader's analysis of the density", "program": "our DFT code", "known_error": "In our tests on over 100 crystals, our DFT code's and VASP's mean charges of an element differed by 0.01 e in the median, and by about 0.3 e at most, in perchlorates, where our DFT code's match a calculation with all the electrons."}, "notes": ["A Bader charge is not an oxidation state: in a salt it's usually smaller, and in an alloy it also counts how the atoms share the space.", "Our own script averages the atoms' charges, and gives any maximum of the density on a bond between two like atoms of a non-metal or metalloid to those atoms.", "Electrons between the atoms, as in an electride, count as an atom's unless the density has a maximum there."], "values": {"mean_charges_e": {"Zr": 1.6, "Ge": -1.23, "N": -1.97}, "mean_basin_volumes_Å3": {"Zr": 13.7, "Ge": 23.5, "N": 12.6}}, "structure": {"cell": {"a": 3.29, "c": 13.536}, "sites": [["Zr", "4f", "1/3", "2/3", 0.5929], ["Ge", "2c", "1/3", "2/3", 0.25], ["N", "2a", 0, 0, 0]], "relaxed_in": "r²SCAN", "starting_structure": "a calculated one from the Alexandria database"}, "ground_state": {"method": "r²SCAN", "program": "our DFT code", "energy_above_hull_meV_per_atom": 138, "magnetic_order": "none"}, "run_times": {"this_property": ["Our DFT code, r²SCAN single point with Bader charges (8 atoms, 900 k-points): 18 s on 4 vCPUs (AMD EPYC)."]}}